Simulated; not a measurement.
{"title": "A matched pair for the selective deposition of Ru: RuO₄, with Hthd as the inhibitor, on Cu(111) and on SiOCH", "precursor": "RuO₄ [ruthenium tetroxide]", "inhibitor": "Hthd [2,2,6,6-tetramethyl-3,5-heptanedione (enol)]", "co-reactant": "H₂ [hydrogen]", "series": ["Selective deposition: RuO₄ [ruthenium tetroxide], after each inhibitor, on two surfaces. The first is bare Cu(111), and the second is methylated amorphous SiO₂ (a model of SiOCH), with 2.8 Si–CH₃ and 1.4 OH per nm²"], "method": "Plane-wave PAW DFT, on periodic slabs. Learned potentials quenched any glass and proposed the poses and paths, and r²SCAN+rVV10 refined the lowest, so it gives the structures, bond lengths and charges. The other functionals' energies are single points on those structures, with hybrids only where the slab has a gap. A lower pose or path may exist, and only a few sorts of first reaction were searched. On a layer those were up to three sorts at what is left of the surface, and one attack on the inhibitor.", "known_errors": "Such calculations failed our test of whether they predict a measured selectivity. A kinetic rule, which we fixed beforehand, turned their energies into a call of growth on one surface, on the other, or with no selectivity. It was right for 22 of 50 published cases (44%), where always saying “no selectivity” is right for 25. Of the 25 selective cases it got 6 and had 3 backwards, and it called 9 of the other 25 selective. Where all the functionals agreed it was right for 19 of 38. On 24 further cases it got 11, as does that same guess. This tests the slabs, the energies and that rule together, and says nothing of any one energy's accuracy. The simpler comparisons of rates that are given here weren't tested themselves, and neither they nor the methods' agreement should be read as a forecast of whether or where a film grows. Each surface is one small, ideal patch, which is taken to stay as it is. A rate is that of the most reactive site that was found, however scarce, so a face with few such sites can seem as reactive as one with many. Steps, grain boundaries, dirt, later reactions, the precursor's decomposition in the gas and the growth of nuclei are left out, so a ratio of first steps' rates isn't a film's selectivity. This method's transition states missed our check against measurements: r²SCAN+rVV10 put 18 of 19, mostly of small molecules on silicon and metals, lower against the gas than experiments do, and was off by 0.38 eV on average (76% of their mean size, or 3.7 decades in a rate at 250 °C), and rev-vdW-DF2 by 0.30 eV (59%). A second check judged r²SCAN+rVV10's mean errors by pass marks that we fixed beforehand. Its measurements are mostly of small molecules, and its desorptions mostly of weakly bound ones, near 200 K. The 55 free-energy barriers to desorption from metals were 22% off, mostly too high, which passes, but is no better than guessing one value for all (rev-vdW-DF2 was 30% off, mostly too low, and misses). Without Au and Ag r²SCAN+rVV10's error is 32%, which would miss. The 31 on bare oxides and graphite were 18% off, which passes (rev-vdW-DF2 was 29% off, and misses). The 20 prefactors of desorption were 1.5 decades off, mostly too high, which only just passes, but is no better than guessing one value for all. The 16 free-energy barriers to a first reaction on metals were 26% off, mostly too low, which misses (rev-vdW-DF2 was 26% off, mostly too low, and misses). The 14 free-energy barriers to a layer's decomposition on metals were 51% off, mostly too high, which misses, and is no better than guessing one value for all (rev-vdW-DF2 was 50% off, and misses). The worst was four times too high, in a perfect layer that left its fragments no free site, and 3 more layers gave no value. The 10 chances that a precursor reacts at a collision were 4.2 decades off, too high in 8, which misses, and is no better than guessing one value for all (rev-vdW-DF2 was 4.0 decades off, too high in 8, and misses). About half of those references are our estimates from the dose that saturates a face, whereas the calculation is for its best site. The 12 chances that H₂ or CH₄ reacts at a collision with a metal were 1.6 decades off, too high in 12, which passes (rev-vdW-DF2 was 1.0 decades off, too high in 10, and passes). The 43 full layers' densities were 27% off, which misses. On metals the outcome was right for 42 of 43 molecules that react on heating, and 18 of 27 that leave whole, which misses. Another 5 of its slowest cases hadn't ended. No rate was checked for a precursor of Mo, Ru or Hf, on a native oxide, or for any precursor on a layer. The SiOCH slab may not be in its lowest form. ", "definitions": "Energies are electronic ones, in eV, with no zero-point term. A binding energy, a top and a reaction energy count from the surface and the molecule apart, and are negative where they lie lower. A reaction's top is its highest saddle, or what stands in for one, and its products may lie higher still. Its barrier is that top above the whole molecule's bound state, as it's given. No barrier was searched between that state and the gas or a path's start, so the desorption barrier is taken as the binding's size. A reaction's values are those of the site where its path was followed, and its product may lie lower at another. A table of the fastest reaction's rates takes each method's own fastest at each temperature. But on a layer each reaction's way in from the gas was followed too, and gives the top where it's the harder step. A layer's loss counts from the intact layer, with any co-reactant apart. It's that of one of the better-held molecules, so a weaker one may go sooner, and the last ones later. A method that has no value for it is given r²SCAN+rVV10's in the fates. Those and the uptakes are a freshly dosed layer's, before any co-reactant. A star marks what is bound to the surface, and ·H a molecule or ligand that has taken up a hydrogen.", "rates": {"about": "Rates are by transition-state theory, from each named method's energies on r²SCAN+rVV10's structures, with a value for each temperature. The spread is the range of the methods' logarithms. rev-vdW-DF2 and optB88-vdW are close kin, so their agreement shows little. Gases are ideal, with their translation, rigid rotation, symmetry number and spin. Calculated vibrations are r²SCAN+rVV10's harmonic ones, of the whole molecule and of the surface's light atoms that it engages. A small imaginary one counts as real, and any under 50 cm⁻¹ is raised to that. Vibrations from the clean face are r²SCAN+rVV10's harmonic ones for the same sort of state without the inhibitor, so they leave out any entropy that crowding takes. Estimated vibrations come from a rule of ours, which turns a gas's rigid motions into soft vibrations and is fitted to calculated ones, so their prefactors are only typical ones. On 919 calculated states, most of them outside that fit, it misses the free energy's thermal part by 12% on average (about 13-fold in a rate at 280 °C), and by far more with bulky ligands, so it's shifted to match a like calculated state where there is one. Every site is taken to cover 0.2 nm², to match the calculated one, to ignore its neighbours and to trap each molecule that strikes it while it's empty. Desorption follows from that by detailed balance. “At once” marks a constant over kT/h, about 10¹³ s⁻¹, where this theory fails and no spread is given. A reaction's rate is how fast an unreacted site is converted for good, if that were its only reaction. A product can fall back until its by-product leaves, or until a further step uses it up, which is assumed to take a second. Only the time that a site spends unreacted is counted, so a rate can exceed that step's. A layer's group that leaves as a molecule counts as lost only once it's in the gas. An H atom that splits off an arriving molecule on a metal is assumed not to return. The rate includes the wait for a molecule, so it can't exceed the collisions, and methods that all reach that limit may still differ on the barrier. Tunnelling, other conformers and a weakly bound molecule's free gliding are left out, so the spread isn't the whole error. These are single steps on an ideal face, and not rates of growth.", "celsius": [150, 250, 350], "pressures_Pa": {"precursor": 10, "inhibitor": 100, "co-reactant": 100}}, "surfaces": {"Cu(111)": {"is": "bare Cu(111)", "work_function_eV": {"r²SCAN+rVV10": 4.93}}, "SiOCH": {"is": "methylated amorphous SiO₂ (a model of SiOCH), with 2.8 Si–CH₃ and 1.4 OH per nm²", "note": "This is one patch of 1.5 nm² of one glass, whose sites differ from each other and from other patches'. It has strained small rings, and hollows about 5 Å deep. Its methyls are all on top, where a real low-k film also has them inside, and often pores.", "slab's_band_edges_from_the_vacuum_eV": {"r²SCAN+rVV10": {"highest_filled": -7.73, "lowest_empty": -1.43}, "HSE06-D3(BJ)": {"highest_filled": -8.57, "lowest_empty": -1.24}}}}, "precursor_on_the_clean_surfaces": {"Cu(111)": {"cell": "0.88 nm², 64 atoms before the gas, 4×4 k-points and 540 eV", "whole_molecule": {"held_by": "9 bonds between its O and the face's Cu and 1 bond between its Ru and the face's Cu", "shortest_distances_Å": {"its O to the face's Cu": 1.97, "its Ru to the face's Cu": 2.66}, "its_most_stretched_bond": "Ru–O, by 14%", "bader_charge_of_the_bound_molecule_e": -1.94, "binding_energy_eV": {"r²SCAN+rVV10": -3.62, "rev-vdW-DF2": -2.58, "optB88-vdW": -2.7, "spread": "1.04 eV (29%)"}, "vibrations": "calculated", "desorption": {"log10_prefactor_per_second_at_250_C": 16.9, "log10_rate_constant_per_second": {"r²SCAN+rVV10": [-25.5, -17.4, -11.9], "rev-vdW-DF2": [-13.1, -7.3, -3.5], "optB88-vdW": [-14.5, -8.4, -4.4], "spread": [12.4, 10.1, 8.4]}}}, "fastest_reaction_by_r²SCAN+rVV10_at_250_C": {"equation": "RuO₄ → RuO₃* + O*", "doubts": ["Some of these results are doubtful; see the notes after them."], "sort": "scission of its Ru–O bond", "lengths_at_its_top_Å": {"Ru–O, parting": 2.71}, "bader_charge_of_the_gas's_atoms_at_its_end_e": -2.28, "reaction_energy_eV": {"r²SCAN+rVV10": -3.31, "rev-vdW-DF2": -2.19, "optB88-vdW": -2.28, "spread": "1.12 eV (34%)"}, "vibrations": "calculated", "log10_prefactor_per_second_at_250_C": 13.0, "notes_on_the_results": {"doubts": ["By r²SCAN+rVV10 at 250 °C its product mostly falls back, so its rate rests on the assumed further step, and would be higher if that is quicker, as when its parts move apart on the metal or one of them desorbs.", "One of its bonds parts where no saddle was located, so its saddle is that of another stage.", "Its reaction energy is that of a lower form of the product, to which no way was calculated."]}}}, "SiOCH": {"cell": "1.45 nm², 109 atoms before the gas, 1×1 k-points and 540 eV", "doubts": ["Some of these results are doubtful; see the notes after them."], "whole_molecule": {"held_by": "1 hydrogen bond between its O and the face's H", "shortest_distances_Å": {"its O to the face's H": 2.04}, "bader_charge_of_the_bound_molecule_e": -0.03, "binding_energy_eV": {"r²SCAN+rVV10": -0.6, "rev-vdW-DF2": -0.48, "optB88-vdW": -0.69, "HSE06-D3(BJ)": -0.7, "ωB97M-V": -0.58, "spread": "0.22 eV (37%)"}, "vibrations": "calculated", "desorption": {"log10_prefactor_per_second_at_250_C": 15.4, "log10_rate_constant_per_second": {"r²SCAN+rVV10": [9.5, 10.7, 11.4], "rev-vdW-DF2": [11.0, 11.9, 12.5], "optB88-vdW": [8.5, 9.8, 10.7], "HSE06-D3(BJ)": [8.4, 9.8, 10.6], "ωB97M-V": [9.8, 10.9, 11.6], "spread": [2.6, 2.1, 1.9]}}}, "fastest_reaction_by_r²SCAN+rVV10_at_250_C": {"equation": "C–H* + RuO₄ → C–(RuO₄·H)*", "doubts": ["Some of these results are doubtful; see the notes after them."], "sort": "addition of the face's C–H to two of its oxo ligands", "lengths_at_its_top_Å": {"C–H, parting": 1.49, "H–O, forming": 1.12, "O–C, forming": 2.27}, "bader_charge_of_the_gas's_atoms_at_its_end_e": -1.21, "reaction_energy_eV": {"r²SCAN+rVV10": -1.36, "rev-vdW-DF2": -1.07, "optB88-vdW": -1.23, "HSE06-D3(BJ)": -2.16, "ωB97M-V": -2.54, "spread": "1.47 eV (108%)"}, "vibrations": "calculated", "log10_prefactor_per_second_at_250_C": 11.5, "notes_on_the_results": {"doubts": ["Its reaction energy is that of a lower form of the product, to which no way was calculated."]}}, "other_reactions": [{"equation": "O–H* + RuO₄ → O–RuO₃(OH)*", "r²SCAN+rVV10": {"reaction_energy_eV": 0.54}, "notes_on_the_results": {"doubts": ["At 250 °C its product mostly falls back."]}}], "notes_on_the_results": {"doubts": ["The search for poses also met a reacted state at about -1.7 eV in r²SCAN+rVV10, below the bound molecule and every product on the surface that is given. No path to it is given, so the molecule may be held more firmly than these values and rates suggest."]}}}, "inhibitor_on_the_clean_surfaces": {"Cu(111)": {"cell": "1.48 nm², 108 atoms before the gas, 3×3 k-points and 540 eV", "whole_molecule": {"held_by": "no bond or hydrogen bond, going by distances", "shortest_distances_Å": {"its O to the face's Cu": 2.36}, "bader_charge_of_the_bound_molecule_e": -0.08, "binding_energy_eV": {"r²SCAN+rVV10": -1.01, "rev-vdW-DF2": -0.69, "optB88-vdW": -0.93, "spread": "0.32 eV (32%)"}, "vibrations": "calculated", "desorption": {"log10_prefactor_per_second_at_250_C": 17.1, "log10_rate_constant_per_second": {"r²SCAN+rVV10": [5.8, 8.0, 9.5], "rev-vdW-DF2": [9.6, 11.1, 12.0], "optB88-vdW": [6.7, 8.7, 10.1], "spread": [3.8, 3.1, 2.5]}}}, "fastest_reaction_by_r²SCAN+rVV10_at_250_C": {"equation": "Hthd → thd* + H*, by O–H scission", "doubts": ["Some of these results are doubtful; see the notes after them."], "sort": "scission of its O–H bond", "lengths_at_its_top_Å": {"O–H, parting": 1.37}, "bader_charge_of_the_gas's_atoms_at_its_end_e": -1.08, "vibrations": "calculated", "log10_prefactor_per_second_at_250_C": 13.2, "notes_on_the_results": {"doubts": ["By r²SCAN+rVV10 at 250 °C its H could return within a second, so its rate holds only if that H is carried off."]}}, "other_reactions": [{"equation": "Hthd → C₁₁H₁₉O₂* + H*, by C–H scission"}]}, "SiOCH": {"cell": "1.45 nm², 109 atoms before the gas, 1×1 k-points and 540 eV", "whole_molecule": {"held_by": "1 hydrogen bond between its O and the face's H", "shortest_distances_Å": {"its O to the face's H": 1.66}, "bader_charge_of_the_bound_molecule_e": 0.04, "binding_energy_eV": {"r²SCAN+rVV10": -1.08, "rev-vdW-DF2": -1.0, "optB88-vdW": -1.36, "HSE06-D3(BJ)": -1.16, "ωB97M-V": -1.15, "spread": "0.36 eV (33%)"}, "vibrations": "calculated", "desorption": {"log10_prefactor_per_second_at_250_C": 18.8, "log10_rate_constant_per_second": {"r²SCAN+rVV10": [7.3, 9.5, 11.0], "rev-vdW-DF2": [8.2, 10.3, 11.6], "optB88-vdW": [4.0, 6.8, 8.7], "HSE06-D3(BJ)": [6.4, 8.8, 10.4], "ωB97M-V": [6.5, 8.8, 10.4], "spread": [4.2, 3.5, 2.9]}}}, "fastest_reaction_by_r²SCAN+rVV10_at_250_C": {"equation": "OH* + Hthd → thd* + H₂O", "doubts": ["Some of these results are doubtful; see the notes after them."], "sort": "condensation of its O–H with the face's O–H group", "lengths_at_its_top_Å": {"O–H, parting": 1.81, "Si–O, parting": 2.0, "H–O, forming": 0.98, "Si–O, forming": 1.77}, "reaction_energy_with_the_by_product_in_the_gas_eV": {"r²SCAN+rVV10": -0.09, "rev-vdW-DF2": -0.03, "optB88-vdW": -0.35, "HSE06-D3(BJ)": -0.2, "ωB97M-V": -0.27, "spread": "0.32 eV"}, "vibrations": "calculated", "log10_prefactor_per_second_at_250_C": 11.8, "notes_on_the_results": {"doubts": ["Its saddle is that of one stage of the reaction, and wasn't joined to the reactants and the product, so a higher one may lie on the way."]}}, "other_reactions": [{"equation": "Hthd → thd* + H*, by O–H scission, opening one of the face's Si–O bonds", "notes_on_the_results": {"doubts": ["At 250 °C its product mostly falls back."]}}]}}, "inhibitor_layers": {"Cu(111)": {"form": "a layer of C₁₁H₁₉O₂ from Hthd, held by O–Cu bonds (Hthd → C₁₁H₁₉O₂* + ½ H₂)", "molecules_in_the_cell": 2, "molecules_per_nm2": 1.3, "height_Å": 5.8, "bonds_to_the_face": {"O–Cu": {"for_each_molecule": 4.0, "mean_Å": 2.15}}, "share_of_the_face_hidden_from_above": 0.73, "widest_opening_from_above_Å": 2.8, "widest_opening_with_one_missing_Å": 7.9, "energy_of_adding_the_first_eV": {"r²SCAN+rVV10": -1.0, "rev-vdW-DF2": -0.41, "optB88-vdW": -0.68, "spread": "0.59 eV (59%)"}, "loss_by_H₂": {"equation": "C₁₁H₁₉O₂* + H₂ → Hthd + H*", "reaction_energy_with_the_by_product_in_the_gas_eV": {"r²SCAN+rVV10": 0.49, "rev-vdW-DF2": 0.11, "optB88-vdW": 0.53, "spread": "0.42 eV (86%)"}, "vibrations": "calculated", "log10_rate_per_molecule_per_second": {"r²SCAN+rVV10": [-1.2, -0.3, 0.4], "rev-vdW-DF2": [-0.4, 0.4, 1.0], "optB88-vdW": [-0.9, 0.1, 0.7], "spread": [0.8, 0.7, 0.6]}}}, "SiOCH": {"no_layer": "No layer was built, since by r²SCAN+rVV10 the whole molecule leaves within a second even at 100 °C, and no reaction that was found would leave a lasting product within an hour at 1 kPa and up to 400 °C."}}, "precursor_on_a_full_layer": {"Cu(111)": {"cell": "1.48 nm², with 172 atoms in the slab and its layer, 2×2 k-points and a cutoff of 540 eV", "doubts": ["Some of these results are doubtful; see the notes after them."], "not_searched": ["No further reaction was searched, since in the learned potential the precursor reacts freely with the face itself."], "whole_molecule": {"held_by": "bonding of its O to the face's Cu and bonding of its Ru to the face's Cu", "shortest_distances_Å": {"its O to the face's Cu": 1.96}, "height_of_its_Ru_above_the_undisturbed_layer's_highest_heavy_atom_Å": -2.8, "bader_charge_of_the_bound_molecule_e": -2.12, "binding_energy_eV": {"r²SCAN+rVV10": -4.1, "rev-vdW-DF2": -2.99, "optB88-vdW": -3.22, "spread": "1.11 eV (27%)"}, "vibrations": "estimated", "desorption": {"log10_prefactor_per_second_at_250_C": 17.0, "log10_rate_constant_per_second": {"r²SCAN+rVV10": [-31.7, -22.3, -16.0], "rev-vdW-DF2": [-18.5, -11.7, -7.1], "optB88-vdW": [-21.2, -13.9, -8.9], "spread": [13.2, 10.6, 8.9]}}}, "notes_on_the_results": {"doubts": ["The search moved inhibitors by up to 2.4 Å across the face, and the energies include that. No barrier to those moves was calculated, so the layer may block more than this shows."]}}}, "precursor_on_a_layer_with_one_molecule_missing": {"Cu(111)": {"cell": "1.48 nm², with 140 atoms in the slab and its layer, 2×2 k-points and a cutoff of 540 eV", "doubts": ["Some of these results are doubtful; see the notes after them."], "not_searched": ["No further reaction was searched, since in the learned potential the precursor reacts freely with the face itself."], "whole_molecule": {"held_by": "bonding of its O to the face's Cu and bonding of its Ru to the face's Cu", "shortest_distances_Å": {"its O to the face's Cu": 1.97}, "height_of_its_Ru_above_the_undisturbed_layer's_highest_heavy_atom_Å": -2.7, "bader_charge_of_the_bound_molecule_e": -2.06, "binding_energy_eV": {"r²SCAN+rVV10": -3.93, "rev-vdW-DF2": -2.9, "optB88-vdW": -3.07, "spread": "1.03 eV (26%)"}, "vibrations": "estimated", "desorption": {"log10_prefactor_per_second_at_250_C": 17.0, "log10_rate_constant_per_second": {"r²SCAN+rVV10": [-29.7, -20.7, -14.7], "rev-vdW-DF2": [-17.4, -10.8, -6.4], "optB88-vdW": [-19.4, -12.5, -7.7], "spread": [12.3, 9.9, 8.3]}}}, "fastest_reaction_by_r²SCAN+rVV10_at_250_C": {"equation": "RuO₄ → RuO₃* + O*", "doubts": ["Some of these results are doubtful; see the notes after them."], "sort": "scission of its Ru–O bond", "lengths_at_its_top_Å": {"Ru–O, parting": 2.72}, "reaction_energy_eV": {"r²SCAN+rVV10": -3.4, "rev-vdW-DF2": -2.3, "optB88-vdW": -2.44, "spread": "1.10 eV (32%)"}, "vibrations": "from the clean face and estimated", "log10_prefactor_per_second_at_250_C": 13.2, "notes_on_the_results": {"doubts": ["By r²SCAN+rVV10 at 250 °C its product mostly falls back, so its rate rests on the assumed further step, and would be higher if that is quicker, as when its parts move apart on the metal or one of them desorbs.", "The search moved inhibitors by up to 1.7 Å across the face, and the energies include that. No barrier to those moves was calculated, so the layer may block more than this shows."]}}, "notes_on_the_results": {"doubts": ["The search moved inhibitors by up to 2.7 Å across the face, and the energies include that. No barrier to those moves was calculated, so the layer may block more than this shows.", "The precursor binds less strongly here than on the full layer. That layer's pose was tried here too, less the missing molecule, and did worse than there."]}}}, "comparison": {"about": "These are calculated steps on ideal slabs, and no forecast of whether or where a film grows, even where the methods agree. A rule that we built on such steps called 22 of 50 published cases of selective deposition rightly (44%), where always saying “no selectivity” gets 25. What follows comes from the same states as the rates above. The precursor's uptake is how often an empty site gains it for at least a second. Where the bound molecule stays that long, every collision is assumed to count, less any that a calculated saddle before that state turns back. Otherwise it's the collisions times the chance of its likeliest reaction that leaves its central atom there. It has a range where a product can fall back or carry that atom off, or where the whole molecule, if it ignored its neighbours, would fill most sites but leaves within a second, as the further step that uses that state up takes a second or no time. Where r²SCAN+rVV10 has a by-product leave within that second, its calculated exit is the further step, and gives no range. By our own criterion the inhibitor stays where a lone molecule takes the layer's form within 100 s at 100 Pa, and then can't return to the gas within a second. A form that loses an H to a metal, or an acidic one to a bare metallic nitride's N or a metal's adsorbed O (whose hop to the metal is assumed), stays instead unless it's over 0.2 eV uphill in free energy, with that H adsorbed or gone as H₂ at 0.1 Pa, and always where we lack the H's energy. The layer is then taken to be complete, unless heat removes one of its molecules, or takes one over the top of a scission on a metal (other than a β hydrogen's), within a second, which may only thin it, and the precursor then has no rate. Nor has it where a form that wouldn't last crosses such a top, or loses one of two fragments other than H, sooner than it returns to the gas. Otherwise, where no form stays the surface is taken to be clean, though a few molecules may still break there, and where only another form does, whose layer wasn't calculated, the precursor has no rate. A layer is full by our own cut-off on what a further molecule gains, and a missing molecule's site is as it was before the inhibitor came. Further bonds, cross-links and reactions of a molecule's leftover ligands are left out, and only a few sorts of loss were searched. A form that has given off a by-product is assumed not to return, though on a hydroxylated oxide it might, by taking a neighbouring OH's proton.", "the_inhibitor's_fate": {"Cu(111)": {"note": "These leave out its decomposition, which has no calculated rate.", "r²SCAN+rVV10": ["stays unless it decomposes", "stays unless it decomposes", "stays unless it decomposes"], "rev-vdW-DF2": ["reacts too slowly to stay", "doesn't stay", "doesn't stay"], "optB88-vdW": ["stays unless it decomposes", "stays unless it decomposes", "stays unless it decomposes"]}, "SiOCH": {"r²SCAN+rVV10": ["reacts too slowly to stay", "reacts too slowly to stay", "reacts too slowly to stay"], "rev-vdW-DF2": ["reacts too slowly to stay", "reacts too slowly to stay", "reacts too slowly to stay"], "optB88-vdW": ["reacts too slowly to stay", "reacts too slowly to stay", "reacts too slowly to stay"], "HSE06-D3(BJ)": ["reacts too slowly to stay", "reacts too slowly to stay", "reacts too slowly to stay"], "ωB97M-V": ["reacts too slowly to stay", "reacts too slowly to stay", "reacts too slowly to stay"]}}, "log10_of_the_precursor's_uptake_on_Cu(111)_over_that_on_SiOCH": {"without the inhibitor": {"r²SCAN+rVV10": [13.2, 11.5, 10.2], "rev-vdW-DF2": [13.8, 11.9, 10.6], "optB88-vdW": [12.0, 10.5, 9.5], "spread": [1.8, 1.4, 1.1]}}, "at_250_C": {"the inhibitor": "By r²SCAN+rVV10, on Cu(111) the inhibitor stays unless it decomposes, and on SiOCH it reacts too slowly to stay. On Cu(111) the layer's form lasts only if the H that it loses is carried off. On Cu(111) H₂ removes a better-held molecule of the layer in about 10^0 s (C₁₁H₁₉O₂* + H₂ → Hthd + H*, +0.5 eV). What that leaves can differ from the calculated gap. On Cu(111) no rate is given for the layer's loss by heat. By rev-vdW-DF2, on Cu(111) it doesn't stay.", "without the inhibitor": "By r²SCAN+rVV10, on Cu(111) the precursor binds by 3.6 eV and stays, and is assumed to be taken up at every collision, which is an upper limit, as any barrier on its way in is left out. On SiOCH the precursor is taken up by reacting (C–H* + RuO₄ → C–(RuO₄·H)*), at about 10^-7 s⁻¹. On SiOCH a reaction whose path wasn't found could be faster. Its calculated uptake is at least tenfold faster on Cu(111) by all 3 methods."}}, "run_times": {"about": "Measured hours of all the calculations that this pair draws on, most of which other records share. A card is a GPU.", "programs": ["dft", "dft", "PET-MAD-S 1.6.0", "simple-dftd3 1.7"], "r²SCAN+rVV10": {"core_hours": 1879.33}, "rev-vdW-DF2": {"core_hours": 148.96}, "optB88-vdW": {"core_hours": 158.87}, "HSE06-D3(BJ)": {"core_hours": 0.09, "card_hours": 0.08}, "ωB97M-V": {"core_hours": 0.26, "card_hours": 0.18}, "searches, and other runs": {"core_hours": 401.42, "card_hours": 0.21}}}